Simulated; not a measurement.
{"formula": "Sc2In4O9", "space_group": "P-3c1", "property": "doping limits", "method": {"name": "r²SCAN supercells of the charged native defects, at one k-point, corrected for their size, and set against HSE06's band edges", "program": "VASP 6.6.1, with our DFT code for the band edges and the permittivity, and pydefect 0.10.1 for the correction", "known_error": "Where two crystals' limits differed by 0.75 eV or more, the one with the lower value had reached the higher measured carrier density in 26 of 26 p-type pairs, mostly against three oxides, and 36 of 47 n-type ones, and in wide gaps the limits can be too hopeful by 0.7 eV or more."}, "notes": ["The limits are from vacancies of Sc, In and O; interstitial Sc, In and O; the antisites O on Sc, O on In, Sc on O, In on O and In on Sc. Net charges are in brackets, with any spin. With its electrons paired, each is taken at its usual charges, or, if it has none, at growing charges of both signs, up to one that is too great for it, and beyond 4 only as far as its ions' full charges lead. Unpaired electrons are tried where one of those states has a level for them. A listed state needn't be the defect's stable one anywhere in the gap, and at a high charge may include carriers that the host traps beside it. The supercell has 120 atoms, and its images lie 10.9 Å apart. There, at one mean-value k-point, away from Γ, VASP relaxed 100 defect structures with PBEsol, and then, with r²SCAN, each defect's best at each charge that it held. A relaxation stops, often at its first step in the second functional, once it is predicted to gain under 4 meV more in the first or 8 meV in the second, and that gain is counted. One that runs out of steps may have up to 50 meV left. The size correction (after Kumagai and Oba) uses a static permittivity of 13.3 to 15.8 by axis.", "A limit is the Fermi level at which the first of these native defects costs nothing, and says nothing of whether a dopant dissolves or is shallow.", "The remaining notes are on the crystal's structure and ground state.", "The gap in r²SCAN is typically 20 to 30% too narrow, by our tests."], "caution": "Some of these results are doubtful; see the notes after them.", "values": {"host_band_gap_eV": 4.01, "p_type_limit_above_valence_band_eV": 0.84, "n_type_limit_below_conduction_band_eV": -0.52, "growth_for_these_limits": "the best for each doping"}, "structure": {"cell": {"a": 5.441, "c": 14.524}, "sites": [["Sc", "4c", 0, 0, 0.1448], ["In", "4d", "1/3", "2/3", 0.0233], ["In", "4d", "1/3", "2/3", 0.3096], ["O", "6f", 0.2903, 0, 0.25], ["O", "12g", 0.0359, 0.3604, 0.9161]], "relaxed_in": "r²SCAN", "starting_structure": "a calculated one from the Alexandria database"}, "ground_state": {"method": "r²SCAN", "program": "our DFT code", "energy_above_hull_meV_per_atom": 41, "magnetic_order": "none"}, "notes_on_the_results": {"notes": ["Aligned by the mean electrostatic potential, HSE06's valence-band top lies 0.71 eV below r²SCAN's, and its conduction-band bottom 0.23 eV above r²SCAN's, whose gap is 3.07 eV with the supercell's settings. The chemical potentials are bounded by the crystal's competing phases, calculated in our DFT code with r²SCAN at 0 K, and by O₂ at 1000 K and 1 bar, with free energies from CODATA and the NIST-JANAF tables. Any lower form of its own formula is ignored. These energies put the crystal 41 meV per atom above its competing phases of other formulas, so it is taken as level with them, which narrows the chemical potentials' range or fixes them.", "p-type limit: 0.84 eV, counted from the valence-band top into the gap. With the Fermi level there, interstitial Sc (3+) costs nothing. This is with chemical potentials, counted from the elements at 0 K, of −7.99 eV for Sc, −2.98 eV for In and −1.10 eV for O, in equilibrium with O₂ gas at 1000 K and 1 bar, solid In₂O₃ from the Materials Project and solid Sc₂O₃ from the Materials Project.", "In that growth, with the Fermi level at the valence-band top, the formation energies, in the order in which the donors would pin it, are −2.53 eV for interstitial Sc (3+), −2.49 eV for interstitial In (3+), −1.66 eV for the O vacancy (2+), −2.83 eV for Sc on O (5+), −1.98 eV for In on O (5+), −0.94 eV for Sc on O (4+, spin 1/2), −0.75 eV for In on O (4+, spin 1/2), 0.67 eV for In on O (3+), 0.86 eV for Sc on O (3+), 1.75 eV for interstitial In (2+, spin 1/2), 0.99 eV for the O vacancy (+, spin 1/2), 4.30 eV for In on O (2+, spin 1/2), 4.84 eV for Sc on O (2+, spin 1/2), 5.34 eV for O on Sc (2+, spin 1/2), 5.87 eV for O on In (2+, spin 1/2), 5.77 eV for interstitial In (+), 5.82 eV for O on In (+, spin 1), 6.04 eV for O on Sc (+, spin 1), 7.50 eV for In on O (+) and 8.31 eV for Sc on O (+). Where a defect costs more at a greater charge, by these energies it never takes that charge with the Fermi level in the gap. Interstitial Sc (3+) has 6 O at 2.09 Å.", "n-type limit: −0.52 eV, counted from the conduction-band bottom into the gap, and so inside the band. Only with the Fermi level there would the In vacancy (3−) cost nothing. This is with chemical potentials, counted from the elements at 0 K, of −5.02 eV for Sc, 0.00 eV for In and −3.08 eV for O, in equilibrium with elemental In, solid In₂O₃ from the Materials Project and solid Sc₂O₃ from the Materials Project.", "In that growth, with the Fermi level at the conduction-band bottom, the formation energies, in the order in which the acceptors would pin it, are 1.55 eV for the In vacancy (3−), 1.99 eV for the Sc vacancy (3−), 4.77 eV for O on In (5−), 1.98 eV for interstitial O (2−), 5.87 eV for O on Sc (5−), 5.77 eV for O on In (4−, spin 1/2), 6.17 eV for O on Sc (4−, spin 1/2), 5.65 eV for O on In (3−), 4.02 eV for the In vacancy (2−, spin 1/2), 4.22 eV for the Sc vacancy (2−, spin 1/2), 6.65 eV for O on Sc (3−), 3.56 eV for interstitial O (−, spin 1/2), 7.24 eV for O on In (2−, spin 1/2), 7.71 eV for O on Sc (2−, spin 1/2), 9.44 eV for O on In (−) and 9.74 eV for O on Sc (−). Where a defect costs more at a greater charge, by these energies it never takes that charge with the Fermi level in the gap. Around the In vacancy (3−), its 6 nearest O (at first 2.13 to 2.26 Å away) move about 0.2 Å outwards.", "HSE06 often falls short in a gap this wide. DD-RSH-CAM, a hybrid whose exact exchange follows the crystal's screening in r²SCAN, puts the band edges 5.1 eV apart, by our DFT code and without spin–orbit coupling. In oxides that is often 0.5 eV or more too wide. With its edges in place of HSE06's, the same defects would give a p-type limit of 1.67 eV and an n-type limit of −0.30 eV. In our tests on four oxides and nitrides, published n-type limits lay within about 0.2 eV of DD-RSH-CAM's, and three p-type ones between the two hybrids'.", "O on Sc (3+) and O on In (3+) are left out, since each doesn't hold that charge here, and takes electrons from the valence band or from distant atoms. Sc on O (−), In on O (−), In on Sc (2−) and In on Sc (−) are left out, since each doesn't hold that charge here, and gives electrons to the conduction band or to distant atoms. Whether a defect holds a charge was tested only in PBEsol or r²SCAN, so a state that is left out might be held with the Fermi level between r²SCAN's band edge and HSE06's. The n-type limit lies beyond r²SCAN's own band edge, so such a state could pin the Fermi level sooner. A hole or an electron in a wide orbital that is made of a band's own states is taken to move with that band's edge from r²SCAN to HSE06. The formation energies above include that change, which is 0.45 eV for interstitial In (+), 0.23 eV for interstitial In (2+, spin 1/2) and 0.71 eV for O on In (2+, spin 1/2)."]}, "run_times": {"this_property": ["Our DFT code, r²SCAN single point (30 atoms, 36 k-points): 14 s on 4 vCPUs (Intel Xeon).", "Our DFT code, HSE06 single point with band energies (30 atoms, 36 k-points, bands at 2 k-points): 3.5 min on 16 vCPUs (Intel Xeon).", "Our DFT code, r²SCAN single point with band energies (30 atoms, 54 k-points, bands at 4 k-points): 11 s on 4 vCPUs (Intel Xeon 6975P-C).", "Our DFT code, r²SCAN DFPT Γ-point phonons, permittivity and Born charges with their ground state (30 atoms, 36 k-points, further k-points of its own for the field's response): 2.0 min on 16 vCPUs (Intel Xeon).", "pydefect, finite-size charge corrections, 140 runs: 1 to 5 s each on 4 vCPUs (AMD EPYC), summing to 7.2 min.", "Our DFT code, r²SCAN DFPT permittivity and Born charges with their ground state (30 atoms, 36 k-points, further k-points of its own for the field's response): 37 s on 16 vCPUs (AMD EPYC).", "Our DFT code, RPA@r²SCAN dielectric matrix at one q-point with its ground state (30 atoms, 4 k-points, 1,553 empty bands, 150 eV screening cutoff): 59 s on 16 vCPUs (AMD EPYC).", "Our DFT code, DD-RSH-CAM single point (30 atoms, 36 k-points): 61 s on 16 vCPUs (Intel Xeon 6975P-C).", "Our DFT code, DD-RSH-CAM's screened stand-in single point with band energies (30 atoms, 36 k-points, bands at 2 k-points): 2.9 min on 16 vCPUs (Intel Xeon).", "Its runs, timed or not, include those on the perfect crystal, and any on an element, but not those behind its hull of competing phases."]}}